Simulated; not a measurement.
{"formula": "InAl2As3", "space_group": "Cc", "property": "point defect", "of": {"defect": "Mn on In's site"}, "method": {"name": "HSE06 supercell at one k-point, with the atoms held where r²SCAN+rVV10 left them after a search in PBEsol, and corrected for its size", "program": "VASP 6.6.1, with our DFT code for the band gap and the permittivities, and pydefect 0.10.1 for the correction", "known_error": "Twelve levels of V to Ni in five semiconductors, none an oxide or halide, lay 0.2 eV too near the valence band on average and up to 0.75."}, "notes": ["Charges from +4 to −4 were calculated, in a supercell of 48 atoms whose images lie 10.8 Å apart. There, at one mean-value k-point, away from Γ, VASP relaxed 47 defect structures with PBEsol, and then, with r²SCAN+rVV10, the best at each charge that the defect held. A relaxation stops, often at its first step in the second functional, once it is predicted to gain under 4 meV more in the first or 8 meV in the second, and that gain is counted. One that runs out of steps may have up to 50 meV left. The size correction (after Kumagai and Oba) uses a static permittivity of 11.4 to 11.6 by axis.", "Where Mn has a partly filled d or f shell, its levels are less sure, since its structures and spins are r²SCAN's, and a hybrid too can misplace such a shell.", "Only the nearest neighbours are listed, so longer bonds may be left out.", "The remaining notes are on the crystal's structure and ground state.", "The gap in r²SCAN+rVV10 is typically 20 to 30% too narrow, by our tests."], "caution": "Some of these results are doubtful; see the notes after them.", "values": {"host_band_gap_eV": 2.04, "stable_charges": [0, -1], "transition_levels": [{"charges": "0/-1", "above_valence_band_eV": null, "below_conduction_band_eV": null}]}, "structure": {"cell": {"a": 7.094, "b": 12.304, "c": 7.09, "beta": 109.35}, "sites": [["In", "4a", 0, 0.0862, 0], ["Al", "4a", 0.0007, 0.2534, 0.5007], ["Al", "4a", 0.0006, 0.4172, 1], ["As", "4a", 0.1075, 0.4178, 0.3675], ["As", "4a", 0.1329, 0.2605, 0.8693], ["As", "4a", 0.1367, 0.0926, 0.3901]], "relaxed_in": "r²SCAN+rVV10", "starting_structure": "a calculated one from the Alexandria database"}, "ground_state": {"method": "r²SCAN+rVV10", "program": "our DFT code", "energy_above_hull_meV_per_atom": 3, "magnetic_order": "none"}, "notes_on_the_results": {"notes": ["VASP then ran HSE06 on three of the defect's structures and on the perfect cell, with the atoms held. Those are the states that were stable in r²SCAN or might become so, and the hybrid hasn't tested any other charge. The valence-band top is the perfect cell's highest level, moved by r²SCAN's step from its k-point to the true top, and the gap of 2.0 eV is HSE06's by our DFT code.", "A carrier is widely spread in the hybrid. In so small a cell its exchange with itself and the size correction then make its level too deep, so that isn't settled. In our tests such acceptors came out 0.15 to 0.35 eV deeper than measured.", "As the Fermi level rises through the gap, the defect's charge goes from 0 to −1. (0/−1) isn't settled, and came out 0.40 eV above the valence-band top and 1.64 eV below the conduction-band bottom. No positive state was found to be stable in the gap (though the crossing (+1/0) lies only 0.07 eV inside the valence band).", "Counting from the valence-band top, the study from r²SCAN+rVV10's energies, in the same gap, has (0/−1) at 0.38 eV.", "At a charge of 0, with four unpaired electrons and 88% of the atoms' spin on one Mn, it has 4 As at 2.50 Å, where In had 4 As at 2.62 Å. At a charge of −1, with five unpaired electrons and 97% of the atoms' spin on one Mn, it has 4 As at 2.53 Å, where In had 4 As at 2.62 Å.", "At a charge of 0 a carrier has a wide orbital, which in so small a cell gains up to 0.11 eV too much by exchange with itself, so it may be bound that much less."]}, "run_times": {"this_property": ["Our DFT code, r²SCAN single point, 2 runs (12 atoms): 22 s (36 k-points) and 24 s (135 k-points) on 4 vCPUs.", "Our DFT code, r²SCAN single point with band energies, 3 runs (12 atoms): from 26 s (4×4×4 k-mesh, bands at 4 k-points) to 30 s (36 k-points, bands at 64 k-points) on 4 vCPUs (Intel Xeon), summing to 83 s.", "Our DFT code, HSE06 single point with band energies (12 atoms, 36 k-points, bands at 2 k-points): 85 s on 16 vCPUs (AMD EPYC).", "Our DFT code, r²SCAN DFPT Γ-point phonons, permittivity and Born charges with their ground state (12 atoms, 60 k-points, 6×6×6 k-mesh for the density and further k-points of its own for the field's response): 10 min on 4 vCPUs (Intel Xeon 6975P-C).", "pydefect, finite-size charge corrections, 49 runs: 2 to 6 s each on 4 vCPUs, summing to 2.1 min.", "Its runs, timed or not, include those on the perfect crystal, and the semilocal search for the defect's structures."]}}